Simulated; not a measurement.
{"material": "amorphous Ge₃₃Se₅₉Te₈", "nominal_atomic_percent": {"Ge": 33.0, "Se": 59.0, "Te": 8.0}, "how_its_cells_were_made": "A learned potential (a NEP) cooled 6 melts of about 100 atoms (starting temperature 1200 K) at 0.7 K/ps, under 0.3 GPa, and another, PET-MAD, annealed them. VASP, in r²SCAN+rVV10 without spin, then relaxed each glass's atoms and volume at 0 K. The melts were cooled under a load, which was chosen to bring six trial glasses near their measured densities. So fast a quench leaves more disorder than a real glass has, and the composition may really crystallise or unmix.", "cell": "Number 3 of 6. One cell's values scatter about the glass's.", "atoms_in_the_cell": {"Ge": 33, "Se": 59, "Te": 8}, "structure": {"method": "A learned potential's quench, last relaxed in r²SCAN+rVV10 by our DFT code.", "cubic_cell_side_angstrom": 14.571, "positions_angstrom": {"Ge": [[13.15, 12.95, 14.32], [6.02, 1.7, 8.67], [14.26, 11.1, 6.21], [8.6, 13.5, 8.56], [14.29, 0.86, 12.71], [2.53, 3.0, 13.02], [4.32, 7.41, 2.75], [12.06, 1.59, 2.83], [8.05, 0.87, 11.58], [0.5, 10.16, 9.84], [11.96, 13.04, 8.96], [7.84, 7.1, 0.23], [8.79, 7.96, 9.91], [3.04, 10.95, 8.18], [6.26, 11.63, 6.48], [5.49, 10.07, 0.63], [2.28, 1.52, 3.34], [5.61, 8.31, 7.87], [11.04, 6.03, 9.3], [0.11, 5.6, 5.44], [10.11, 2.34, 9.01], [13.99, 2.25, 5.57], [13.53, 7.52, 11.61], [14.43, 4.38, 12.98], [10.54, 12.98, 2.31], [7.4, 5.27, 4.17], [9.58, 4.52, 2.21], [13.65, 10.96, 2.63], [4.44, 13.52, 1.68], [5.28, 4.87, 6.98], [5.79, 1.06, 14.44], [13.14, 8.14, 4.63], [8.0, 9.45, 12.89]], "Se": [[9.17, 6.63, 3.31], [10.19, 12.5, 7.23], [5.3, 5.11, 3.07], [13.94, 13.1, 7.3], [8.3, 1.26, 7.66], [6.64, 8.36, 1.97], [11.72, 1.81, 5.26], [1.98, 0.95, 11.97], [1.01, 3.42, 0.27], [6.67, 7.01, 9.53], [12.7, 10.05, 9.6], [1.89, 12.11, 9.95], [6.59, 7.53, 12.84], [0.9, 7.65, 4.54], [13.94, 0.51, 0.46], [8.1, 0.77, 13.92], [0.02, 11.19, 0.46], [10.88, 12.3, 0.03], [9.65, 8.62, 14.43], [5.91, 0.74, 2.23], [3.84, 11.76, 6.13], [10.23, 7.9, 8.05], [12.41, 8.91, 2.51], [12.15, 9.44, 11.79], [11.71, 3.86, 1.73], [8.36, 3.15, 3.73], [8.25, 4.8, 0.18], [4.92, 11.35, 2.53], [5.56, 3.94, 9.17], [9.05, 2.93, 11.04], [12.32, 6.11, 5.52], [2.38, 13.74, 2.7], [4.43, 13.76, 13.89], [9.81, 6.34, 11.3], [13.47, 13.3, 11.96], [12.63, 12.92, 3.45], [0.22, 3.81, 3.92], [12.08, 1.09, 8.93], [1.31, 4.99, 7.37], [0.95, 0.49, 5.06], [13.27, 6.34, 13.64], [13.0, 2.75, 12.0], [12.33, 9.82, 6.14], [13.38, 6.16, 9.66], [1.17, 8.44, 11.32], [1.78, 4.8, 11.63], [5.81, 0.63, 10.78], [7.01, 9.38, 6.26], [9.37, 13.61, 10.81], [10.4, 4.33, 7.78], [6.91, 11.34, 13.76], [3.9, 6.83, 7.08], [0.92, 10.96, 4.17], [1.17, 9.48, 7.57], [8.67, 10.16, 10.75], [9.77, 0.59, 2.5], [7.41, 5.79, 6.45], [4.55, 9.72, 9.45], [6.46, 12.54, 8.67]], "Te": [[8.65, 11.39, 3.15], [4.67, 2.99, 5.25], [3.48, 6.62, 0.32], [3.27, 9.23, 14.15], [14.2, 3.11, 8.03], [7.36, 13.26, 4.76], [4.97, 3.45, 13.73], [4.31, 0.82, 7.0]]}}, "density": {"method": "The volume that VASP's r²SCAN+rVV10 gave after the learned potential's quench.", "known_error": "It was about 4% under the measured density in 32 chalcogenide glasses and films.", "g_per_cm3": 4.34}, "thermal_conductivity": {"method": "Calculated by the harmonic theory of Allen and Feldman, in r²SCAN+rVV10 without spin, by our plane-wave PAW DFT code. That relaxed the cell's atoms again at its volume, to 0.003 eV/Å, and found its force constants by perturbation theory, at 300 eV and Γ. They were interpolated to 4×4×4 wavevectors, with the long-ranged forces of the Born charges. A mode's diffusivity sums its couplings to the others by the heat flux, and we gave that sum's delta function a Gaussian's standard deviation of 0.39 meV, which is four spacings of the lower half of the modes. The modes have Bose–Einstein statistics, and the structure is frozen at every temperature. Anharmonicity, the long free paths of sound waves, any electrons' heat and a film's interfaces are left out.", "known_error": "It usually reads low, and it failed its check on changes. For about 35 chalcogenide glasses and films at room temperature, it gave a median of about 0.75 of the measured value, and 0.6 to 1.15 for eight in ten. Most bulk selenides read about 0.7, as did Ge₂Sb₂Te₅, the best-measured film, while one laboratory's films and two Te-rich glasses mostly read high. It followed the changes among bulk Ge–Ga–Se glasses, but among like tellurides it did worse than assuming none. Other temperatures are unchecked, and many such glasses soften or crystallise below 600 K.", "at_300_k_w_per_m_k": 0.149, "along_x_y_and_z_at_300_k_w_per_m_k": [0.142, 0.188, 0.116], "by_temperature_w_per_m_k": {"100 K": 0.131, "150 K": 0.14, "200 K": 0.145, "250 K": 0.147, "300 K": 0.149, "400 K": 0.15, "500 K": 0.151, "600 K": 0.151}}, "dielectric_response": {"method": "Perturbation theory in r²SCAN+rVV10 by our DFT code, on one shifted k-point, with the ions' part from the harmonic modes at Γ. One soft mode can dominate that part in a cell.", "known_error": "These weren't checked against measurements, and defect levels in a quenched cell's gap can inflate them. In 99 chalcogenide cells the electronic constant was a median 6% above that of a method in VASP, and the static one 9%.", "electronic_dielectric_constant": 7.08, "static_dielectric_constant": 9.89, "mean_born_charges_e": {"Ge": 2.35, "Se": -1.29, "Te": -0.16}}, "run_times": ["r²SCAN+rVV10 relaxation, perturbation theory with a field and Allen–Feldman sums in our DFT code (100 atoms): 1,223 s on 16 vCPUs (AMD EPYC)."]}